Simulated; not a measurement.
{"formula": "PtS", "space_group": "P4_2/mmc", "property": "point defect", "of": {"defect": "Ni on Pt's site"}, "method": {"name": "r²SCAN supercell at one k-point, searched from several starting structures in PBEsol, corrected for its size, and set against HSE06's band edges", "program": "VASP 6.6.1, with our DFT code for the band edges and the permittivity, and pydefect 0.10.1 for the correction", "known_error": "Twenty-nine levels of Ti to Cu, nearly all in tetrahedral semiconductors, were 0.2 eV from measured ones on average, but both in gaps of over 3.5 eV were 0.8 too high; formation energies were 0.5 eV off for Schottky and Frenkel pairs, nearly all in halides, and a like calculation of neutral oxygen vacancies was 0.8 eV off."}, "notes": ["Charges from +2 to −2 were calculated, in a supercell of 48 atoms whose images lie 9.9 Å apart. There, at one k-point, VASP relaxed 19 defect structures with PBEsol, and then, with r²SCAN, the best at each charge that the defect held. A relaxation stops, often at its first step in the second functional, once it is predicted to gain under 4 meV more in the first or 8 meV in the second, and that gain is counted. One that runs out of steps may have up to 50 meV left. The size correction (after Kumagai and Oba) uses a static permittivity of 12.3 to 16.5 by axis.", "Where Ni has a partly filled d or f shell, its levels are less sure, since r²SCAN misplaces such a shell.", "An electron that might trap itself beside it wasn't sought. Only the nearest neighbours are listed, so longer bonds may be left out."], "caution": "Some of these results are doubtful; see the notes after them.", "structure": {"cell": {"a": 3.495, "c": 6.112}, "sites": [["Pt", "2c", 0, 0.5, 0], ["S", "2e", 0, 0, 0.25]], "relaxed_in": "r²SCAN", "starting_structure": "a measured one from the Crystallography Open Database"}, "values": {"host_band_gap_eV": 1.66, "stable_charges": [0], "further_charges_may_be_stable": true, "transition_levels": [], "formation_energy_with_fermi_level_at_valence_band_top_eV": {"0": 0.16}, "formation_energy_with_fermi_level_in_mid_gap_eV": 0.16, "growth_for_these_energies": {"favours_the_defect": "most", "chemical_potentials_from_elements_at_0_K_eV": {"Ni": -0.21, "Pt": -0.33}, "in_equilibrium_with": ["solid NiS"]}}, "ground_state": {"method": "r²SCAN", "program": "our DFT code", "energy_above_hull_meV_per_atom": 0, "magnetic_order": "none"}, "notes_on_the_results": {"notes": ["Aligned by the mean electrostatic potential, HSE06's valence-band top lies 0.54 eV below r²SCAN's, and its conduction-band bottom 0.42 eV above r²SCAN's, whose gap is 0.70 eV with the supercell's settings. These values leave out spin–orbit coupling, which narrows the ground state's gap by 0.09 eV. Unless it is said below, a deep level stays put while those edges move, so its depth changes by that edge's shift.", "The defect is neutral at every Fermi level, with no level in the gap. It isn't clear whether one of its orbitals shifts with a band edge from r²SCAN to HSE06, which leaves its acceptor level (between 1.29 and 1.66 eV above the valence-band top) unsettled.", "At a charge of 0, it has 4 S at 2.22 Å, where Pt had 4 S at 2.32 Å.", "These numbers aren't settled, and are only for information. With the Fermi level at the valence-band top, the formation energy came out at 1.87 eV at a charge of −1.", "The remaining notes are on the crystal's structure and ground state.", "Learned potentials relaxed some other structures of this formula and put them higher, and DFT didn't calculate them, so one may still be lower.", "At its size, the gap in r²SCAN is typically 20 to 40% too narrow, by our tests, and can be under half the real one."]}, "run_times": {"this_property": ["Our DFT code, r²SCAN single point (4 atoms, 128 k-points): 1 s on 4 vCPUs (AMD EPYC).", "Our DFT code, HSE06 single point with band energies (4 atoms, 216 k-points, bands at 2 k-points): 30 s on 16 vCPUs (AMD EPYC).", "Our DFT code, r²SCAN single point with band energies (4 atoms, 405 k-points, bands at 4 k-points): 3 s on 4 vCPUs (AMD EPYC).", "Our DFT code, r²SCAN DFPT Γ-point phonons, permittivity and Born charges with their ground state (4 atoms, 486 k-points, 800-point k-mesh for the field's response in a reduced basis): 63 s on 16 vCPUs (AMD EPYC).", "pydefect, finite-size charge corrections, 19 runs: 2 s each on 4 vCPUs, summing to 38 s.", "Its runs, timed or not, include those on the perfect crystal, and any on an element, but not those behind its hull of competing phases."]}}